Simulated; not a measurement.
{"step": "H in the N vacancy → the vacancy + H on a nearby anion, in a cell of charge +2", "site": "a vacancy of N", "place": "4.0 Å into the Al₀.₂₅Ga₀.₇₅N from interface 1, the Ga face, (0001), of Al₀.₂₅Ga₀.₇₅N under Al₂O₃", "stack": "Al₂O₃ on Al₀.₂₅Ga₀.₇₅N(0001)", "series": ["the reactions of one N vacancy (at N92, a vacancy of N) in a stack of Al₂O₃ on Al₀.₂₅Ga₀.₇₅N(0001), by the reagent", "the step H in the N vacancy → the vacancy + H on a nearby anion, in a cell of charge +2, at the N vacancy of Al₀.₂₅Ga₀.₇₅N in a stack of Al₂O₃ on Al₀.₂₅Ga₀.₇₅N(0001), by its depth at interface 1, the Ga face, (0001), of Al₀.₂₅Ga₀.₇₅N under Al₂O₃"], "model": "The clean cell has 285 atoms and is 11.5 × 11.5 Å in the plane. It repeats 13 Å of Al₀.₂₅Ga₀.₇₅N and 11 Å of amorphous Al₂O₃, with no vacuum. The cell is a periodic stack of 13 Å of Al₀.₂₅Ga₀.₇₅N(0001), at GaN's r²SCAN lattice in the plane, and 11 Å of amorphous Al₂O₃, of about 3.2 g/cm³. The alloy's Al atoms lie at random, while its band edges are those of an ordered crystal. The channel's two faces have 12 N–Al, 10 Ga–O, 4 Al–O, 3 N–H and 1 Ga–H bonds. The film has just enough oxygen to close every shell. The learned potentials NEP89 and PET-MAD melted the film and cooled it over about 110 ps, with restraints that kept the faces' chosen bonds, the layers and a small dipole, and hindered its crystallising. It was chosen from several such quenches for a clean gap and a weak field in the channel, in r²SCAN, as Al₂O₃ on GaN(0001), whose elements were then changed. r²SCAN made and undid 24 defects in it, to let it settle, and relaxed its atoms and its period. A real interface has many local structures, and this is only one model. The disorder of so small a cell leaves a built-in field of about 0.6 V/nm in the film, in HSE06, which shifts its levels with depth. The Al₂O₃ has partly ordered, following the crystal, with its O in five planes, so it is no true glass, though its band edges are taken as the glass's.", "method": "Plane-wave PAW DFT in our DFT code, with waves that fade out about a cutoff of 510 eV and end at 561, the one k-point (¼, ¼, ¼) and 0.01 eV of Gaussian smearing. A model of springs sketched routes for this step, with its possible partners and the sides from which they meet. A learned potential followed those, and proposed 4 routes. The meta-GGA r²SCAN took a single point at each one's top, and relaxed the ends of each, with all atoms free in a fixed lattice. It ran a climbing-image nudged elastic band of five inner images on 3 of them, and the one with about the lowest top is given, with a preference for the named bonds and for low ends. The screened hybrid HSE06 then relaxed that route's ends and band again. The values in the double range-separated hybrid HISS are single points on HSE06's structures. A charge's periodic images are removed by this study's own solution of Komsa and Pasquarello's model for layered dielectrics. A band edge is the bulk's in the same functional, lined up by the potential in its layer. Every functional's start, top and end were solved with a search for lower electronic states. This is one step at one site of one model, and another mechanism can be lower. The energies have no vibrations, tunnelling or temperature.", "known_errors": "Against 10 measured activation energies of H₂'s reaction with dangling bonds and of the H's loss, with zero-point terms, HSE06 was 0.35 eV off on average (16% of their size). That missed our marks, but beat predicting no change between like cases. The others' mean misses were: HISS 0.36 eV (17%), r²SCAN 0.39 eV (18%). At the Si and Ge of a channel, its barriers counted from H₂ in the gas were on average 0.33 eV too low (21%), and its energies to free an H atom 0.48 eV too high (18%). Some of the measured barriers count from H₂ dissolved in the oxide, which could move that first error by 0.1 eV (6%) either way. Those are all in Si, SiGe, SiC or SiO₂, and no other material's, passivant's or step's energy was checked. In 162 cases drawn at random, a wider search from another seed found a top over 0.1 eV lower in r²SCAN for 11, by up to 1.05 eV (65% of its barrier). In 124 cases, VASP's r²SCAN barrier on the same structures differed by 0.01 eV on average (0.9%).", "notes": ["In r²SCAN another route's end, with the products placed otherwise, lies 0.07 eV under this one's, so the barrier from there is that much higher."], "conventions": "The reaction energy is the end's less the start's. Each is this route's own local minimum, with the reactants or the products side by side, and their lowest form can lie well under it. Atoms keep their numbers in the clean stack, but for added ones and the site's own H, which follow those, and z runs across the layers. Each near atom is given in one periodic image, so a bond may cross the cell's edge. An IAO charge is an atom's charge in our DFT code's intrinsic atomic orbitals. This thin cell's gap is wider than the bulk's, so it can hold a carrier on atoms that it would leave in a thick layer.", "bonds_in_HSE06": {"formed": ["N91–H286"]}, "barrier_eV": {"HSE06": 2.32, "HISS": 2.6, "r²SCAN": 2.28}, "reverse_barrier_eV": {"HSE06": 0.81, "HISS": 0.91, "r²SCAN": 0.69}, "reaction_energy_eV": {"HSE06": 1.51, "HISS": 1.69, "r²SCAN": 1.59}, "agreement_of_the_functionals": {"spread_of_the_barrier": "0.32 eV, or 14% of HSE06's barrier", "all_give_the_reaction_energy_one_sign": true}, "paths": {"HSE06": {"distance_along_it_angstrom": [0.0, 0.47, 0.94, 1.46, 1.9, 2.31, 2.78], "uncorrected_energy_eV": [0.0, 0.1, 0.45, 1.42, 2.31, 1.63, 1.5], "lengths_angstrom": {"N91–H286": [3.13, 2.86, 2.51, 2.0, 1.47, 1.06, 1.03], "Al106–H286": [2.09, 1.99, 1.9, 1.82, 1.79, 1.9, 2.08]}}, "r²SCAN": {"distance_along_it_angstrom": [0.0, 0.47, 0.94, 1.4, 1.91, 2.36, 2.79], "uncorrected_energy_eV": [0.0, 0.1, 0.44, 1.27, 2.27, 1.65, 1.57], "lengths_angstrom": {"N91–H286": [3.12, 2.86, 2.51, 2.06, 1.46, 1.05, 1.03], "Al106–H286": [2.07, 1.98, 1.89, 1.81, 1.78, 1.92, 2.08]}}}, "hydrogen's_vibrations_in_r²SCAN": {"moving_atoms_with_all_others_held": ["H286"], "harmonic_modes_per_cm": {"start": [702, 762, 860], "top": ["1322i", 849, 1428], "end": [760, 870, 3099]}, "zero_point_energy_to_add_eV": {"barrier": {"H": -0.003, "D": -0.002}, "reverse_barrier": {"H": -0.152, "D": -0.108}, "reaction_energy": {"H": 0.149, "D": 0.105}}}, "rates": {"about": "Estimates as (kT/h) exp(−barrier/kT), with any zero-point term above, and with no entropy or tunnelling. They are for atoms that already lie as at that end, so the supply of a reactant isn't in them. A barrier under 0.15 eV has none, nor has a path with no top between its ends, or an end that is held or that lies over a dip. The isotope ratio is from the harmonic partition functions of the modes above. An error of 0.1 eV is a factor of 18 at 125 °C, and of 6 at 400 °C.", "forward at 125 °C": {"log10_per_second": {"HSE06": -16.4, "HISS": -20.0, "r²SCAN": -15.9}, "spread_in_decades": 4.1, "rate_over_that_with_D_for_every_moving_H": 1.2}, "forward at 400 °C": {"log10_per_second": {"HSE06": -4.2, "HISS": -6.3, "r²SCAN": -3.9}, "spread_in_decades": 2.4, "rate_over_that_with_D_for_every_moving_H": 1.3}, "reverse at 125 °C": {"log10_per_second": {"HSE06": 4.6, "HISS": 3.3, "r²SCAN": 6.1}, "spread_in_decades": 2.8, "rate_over_that_with_D_for_every_moving_H": 3.9}, "reverse at 400 °C": {"log10_per_second": {"HSE06": 8.2, "HISS": 7.5, "r²SCAN": 9.1}, "spread_in_decades": 1.6, "rate_over_that_with_D_for_every_moving_H": 2.4}}, "electrons_in_HSE06": {"gap of Al₀.₂₅Ga₀.₇₅N, eV": 3.71, "start": {"iao_charges": {"H286": -0.21, "Al108": 1.04, "Al106": 1.06, "Ga107": 0.84, "Ga77": 0.87, "N91": -0.91}, "localised orbitals over the valence edge of Al₀.₂₅Ga₀.₇₅N": [{"eV": 3.55, "spin": "both", "filling": 0.0, "largest_shares": {"H286": 0.2, "Ga107": 0.16, "Al106": 0.06, "N95": 0.05}}]}, "top": {"iao_charges": {"H286": 0.14, "Al108": 1.04, "Al106": 1.02, "Ga107": 0.62, "Ga77": 0.74, "N91": -0.88}, "localised orbitals over the valence edge of Al₀.₂₅Ga₀.₇₅N": [{"eV": -0.4, "spin": "both", "filling": 1.0, "largest_shares": {"H286": 0.16, "N91": 0.14, "Ga107": 0.09, "Ga77": 0.05}}, {"eV": 2.74, "spin": "both", "filling": 0.0, "largest_shares": {"Al108": 0.2, "H286": 0.17, "N91": 0.09, "Ga120": 0.06}}]}, "end": {"iao_charges": {"H286": 0.3, "Al108": 0.95, "Al106": 0.98, "Ga107": 0.6, "Ga77": 0.7, "N91": -0.89}, "localised orbitals over the valence edge of Al₀.₂₅Ga₀.₇₅N": [{"eV": -0.4, "spin": "both", "filling": 1.0, "largest_shares": {"Ga107": 0.14, "Al108": 0.1, "Ga77": 0.09, "Al106": 0.09}}, {"eV": 3.33, "spin": "both", "filling": 0.0, "largest_shares": {"Ga77": 0.21, "Al106": 0.14, "Al108": 0.07, "N62": 0.06}}]}}, "ends_in_HSE06": {"start": [{"atom": "H286", "bonds_angstrom": {}}, {"atom": "Al108", "bonds_angstrom": {"N96": 1.842, "N93": 1.854, "N123": 1.858}, "bond_angles_degrees": [113.0, 113.4, 114.9]}, {"atom": "Al106", "bonds_angstrom": {"N91": 1.84, "N103": 1.859, "N121": 1.874}, "bond_angles_degrees": [113.6, 115.5, 117.2]}, {"atom": "Ga107", "bonds_angstrom": {"N98": 1.89, "N95": 1.894, "N122": 1.902}, "bond_angles_degrees": [113.4, 115.9, 117.3]}, {"atom": "Ga77", "bonds_angstrom": {"N63": 1.874, "N61": 1.876, "N62": 1.881}, "bond_angles_degrees": [117.3, 119.0, 119.4]}, {"atom": "N91", "bonds_angstrom": {"Al106": 1.84, "Ga110": 1.965, "Ga76": 1.97, "Ga120": 1.989}, "bond_angles_degrees": [103.1, 105.4, 108.1, 108.7, 115.0, 115.7]}], "end": [{"atom": "H286", "bonds_angstrom": {"N91": 1.033}}, {"atom": "Al108", "bonds_angstrom": {"N96": 1.852, "N93": 1.873, "N123": 1.877}, "bond_angles_degrees": [110.7, 111.5, 113.3]}, {"atom": "Al106", "bonds_angstrom": {"N103": 1.853, "N121": 1.863, "N91": 1.902}, "bond_angles_degrees": [111.8, 113.6, 119.1]}, {"atom": "Ga107", "bonds_angstrom": {"N95": 1.949, "N122": 1.964, "N98": 1.965}, "bond_angles_degrees": [107.5, 108.6, 110.8]}, {"atom": "Ga77", "bonds_angstrom": {"N63": 1.912, "N62": 1.924, "N61": 1.933}, "bond_angles_degrees": [111.0, 112.3, 113.5]}, {"atom": "N91", "bonds_angstrom": {"H286": 1.033, "Al106": 1.902, "Ga110": 2.052, "Ga120": 2.251}, "bond_angles_degrees": [79.3, 84.9, 100.6, 104.1, 119.4, 170.7]}]}, "near_atoms_in_HSE06_angstrom": {"start": {"H286": [0.74, 1.43, 0.37], "N91": [-1.34, -0.89, 0.19], "Al106": [-1.17, 0.79, 0.92], "Ga107": [2.26, -0.08, 0.86], "Ga110": [-0.06, -2.23, 0.82], "N98": [1.7, -1.71, 0.09], "Ga76": [-1.39, -0.94, -1.78], "Ga77": [0.81, 1.34, -2.23], "N61": [-0.99, 0.87, -2.42], "Al83": [1.69, -1.7, -1.83], "N103": [-2.27, 2.06, 0.13], "N121": [-1.0, 0.84, 2.79], "N65": [-0.03, -2.19, -2.39], "N122": [2.06, 0.05, 2.75], "Ga120": [-3.16, -1.45, 0.77], "Al108": [1.32, 3.29, 0.81], "Ga137": [0.78, 1.4, 3.37], "Ga136": [-1.37, -1.06, 3.49], "N63": [1.25, 3.15, -2.44], "N123": [1.35, 3.14, 2.66], "N135": [-3.12, -1.43, 2.71], "N93": [-0.06, 4.37, 0.19], "Ga118": [-1.88, 3.88, 0.79], "Al115": [-4.05, 1.61, 0.73], "Al148": [-2.34, 2.11, 3.35], "N96": [2.97, 3.64, 0.09]}, "top, those over 0.1 Å from the start": {"H286": [0.0, 0.0, 0.0], "N91": [-1.2, -0.83, 0.16], "Al106": [-1.23, 0.85, 0.99], "Ga107": [2.08, 0.03, 0.76], "Ga77": [0.81, 1.31, -1.99]}, "end, those over 0.1 Å from the start": {"H286": [-0.29, -0.59, -0.27], "N91": [-1.19, -0.85, 0.17], "Al106": [-1.11, 0.88, 0.95], "Ga107": [2.08, 0.11, 0.76], "Ga110": [0.02, -2.34, 0.89], "Ga76": [-1.44, -0.95, -1.96], "Ga77": [0.82, 1.34, -1.89], "Ga120": [-3.26, -1.48, 0.77]}}, "other_routes_in_r²SCAN": ["Its top lies 0.15 eV over the given one's.", "Its top lies 0.16 eV over the given one's."], "run_times": ["r²SCAN relaxation in our DFT code (285 atoms): 55 s on 16 vCPUs (AMD EPYC).", "r²SCAN single point with a search for lower states in our DFT code, 4 runs (285 atoms): 111 to 324 s each on 16 vCPUs (AMD EPYC, Intel Xeon, Intel Xeon 6975P-C).", "sketches of the reaction's routes from a model of springs: 6 s on 2 vCPUs (AMD EPYC).", "searches for saddles and their ends with a learned potential, and not DFT (285 atoms): 68 s on one shared H100.", "r²SCAN single point in our DFT code, 4 runs (285 atoms): 59 to 150 s each on 16 vCPUs (Intel Xeon).", "r²SCAN relaxation of a reaction's end in our DFT code, 8 runs (285 atoms): 72 to 232 s each on 16 vCPUs (AMD EPYC, AMD EPYC 9R45, Intel Xeon).", "r²SCAN elastic band in our DFT code, 3 runs (285 atoms): 744 to 1,111 s each on 16 vCPUs (Intel Xeon).", "HSE06 relaxation in our DFT code (285 atoms): 322 s on 16 vCPUs (AMD EPYC).", "HSE06 single point with a search for lower states in our DFT code (285 atoms): 36 s on one H200.", "HSE06 relaxation of a reaction's end in our DFT code, 2 runs (285 atoms): 344 to 347 s each on 16 vCPUs (AMD EPYC, Intel Xeon).", "HSE06 elastic band in our DFT code (285 atoms): 3,333 s on 32 vCPUs (Intel Xeon).", "HSE06 single point with a search for lower states in our DFT code, 3 runs (285 atoms): 839 to 3,117 s each on 32 vCPUs (AMD EPYC, Intel Xeon).", "HISS single point with a search for lower states in our DFT code, 3 runs (285 atoms): 701 to 1,214 s each on 32 vCPUs (AMD EPYC, AMD EPYC 9755, Intel Xeon).", "HISS single point with a search for lower states in our DFT code (285 atoms): 59 s on one H200.", "r²SCAN displacements of hydrogen in our DFT code, 3 runs (285 atoms): 197 to 347 s each on 16 vCPUs (AMD EPYC, Intel Xeon)."]}